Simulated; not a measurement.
{"formula": "AgGaTeSe", "space_group": "Cc", "property": "point defect", "of": {"defect": "N on Se's site"}, "method": {"name": "DD-RSH-CAM supercell at one k-point, with the atoms held where r²SCAN+rVV10 left them after a search in PBEsol, and corrected for its size", "program": "VASP 6.6.1, with our DFT code for the band gap and the permittivities, and pydefect 0.10.1 for the correction", "known_error": "Four deep acceptors' levels were 0.4 to 1.2 eV deeper than measured."}, "notes": ["Charges from +1 to −1 were calculated, in a supercell of 48 atoms whose images lie 11.2 Å apart. There, at one mean-value k-point, away from Γ, VASP relaxed ten defect structures with PBEsol, and then, with r²SCAN+rVV10, the best at each charge that the defect held. A relaxation stops, often at its first step in the second functional, once it is predicted to gain under 4 meV more in the first or 8 meV in the second, and that gain is counted. One that runs out of steps may have up to 50 meV left. The size correction (after Kumagai and Oba) uses a static permittivity of 11.2 to 11.7 by axis.", "Only the nearest neighbours are listed, so longer bonds may be left out.", "The remaining notes are on the crystal's structure and ground state.", "r²SCAN+rVV10 puts Cu's and Ag's filled d levels too high, so such a compound's gap is typically 0.6 to 1.1 eV too narrow, and can close."], "caution": "Some of these results are doubtful; see the notes after them.", "values": {"host_band_gap_eV": 1.64, "stable_charges": [0, -1], "transition_levels": [{"charges": "0/-1", "above_valence_band_eV": null, "below_conduction_band_eV": null}]}, "structure": {"cell": {"a": 8.706, "b": 8.704, "c": 7.113, "beta": 126.12}, "sites": [["Ag", "4a", 0, 0.135, 0], ["Ga", "4a", 0.0229, 0.3848, 0.4991], ["Te", "4a", 0.152, 0.1351, 0.7505], ["Se", "4a", 0.1268, 0.3899, 0.2485]], "relaxed_in": "r²SCAN+rVV10", "starting_structure": "a calculated one from the Open Quantum Materials Database"}, "ground_state": {"method": "r²SCAN+rVV10", "program": "our DFT code", "energy_above_hull_meV_per_atom": 12, "magnetic_order": "none"}, "notes_on_the_results": {"notes": ["VASP then ran DD-RSH-CAM on two of the defect's structures and on the perfect cell, with the atoms held. Those are the states that were stable in r²SCAN or might become so, and the hybrid hasn't tested any other charge. The valence-band top is the perfect cell's highest level, moved by r²SCAN's step from its k-point to the true top, and the gap of 1.6 eV is DD-RSH-CAM's by our DFT code. These values leave out spin–orbit coupling, which narrows the ground state's gap by 0.09 eV. DD-RSH-CAM's share of exact exchange falls from 100% at short range to 11% at long range, which is the inverse of the crystal's electronic permittivity, and is half way between at 0.4 Å.", "A carrier is widely spread in the hybrid. In so small a cell its exchange with itself and the size correction then make its level too deep, so that isn't settled. In our tests such acceptors came out 0.15 to 0.35 eV deeper than measured.", "As the Fermi level rises through the gap, the defect's charge goes from 0 to −1. (0/−1) isn't settled, and came out 0.05 eV above the valence-band top and 1.59 eV below the conduction-band bottom. No positive state was found to be stable in the gap.", "Counting from the valence-band top, the study from r²SCAN+rVV10's energies, in HSE06's gap of 1.3 eV, has (0/−1) shallow, about 0.033 eV from the valence-band top by a hydrogen-like model.", "At a charge of −1, it has 2 Ga at 1.89 Å and 2 Ag at 2.24 Å, where Se had 2 Ga at 2.43 Å and 2 Ag at 2.64 Å, and lies 0.3 Å off the site. At a charge of 0, with one unpaired electron and 35% of the atoms' spin on one N and one Te, it has 2 Ga at 1.90 Å and 2 Ag at 2.23 Å, where Se had 2 Ga at 2.43 Å and 2 Ag at 2.64 Å, and lies 0.3 Å off the site.", "At a charge of 0 a carrier has a wide orbital, which in so small a cell gains up to 0.19 eV too much by exchange with itself, so it may be bound that much less."]}, "run_times": {"this_property": ["Our DFT code, r²SCAN DFPT permittivity and Born charges with their ground state (8 atoms, 180 k-points, further k-points of its own for the field's response): 4.0 min on 16 vCPUs (AMD EPYC).", "Our DFT code, RPA@r²SCAN dielectric matrix at one q-point with its ground state (8 atoms, 4 k-points, 908 empty bands, 150 eV screening cutoff): 34 s on 16 vCPUs (AMD EPYC).", "Our DFT code, DD-RSH-CAM single point (8 atoms, 75 k-points): 1.8 min on 16 vCPUs (AMD EPYC).", "Our DFT code, DD-RSH-CAM's screened stand-in single point with band energies (8 atoms, 75 k-points, bands at 2 k-points): 2.7 min on 16 vCPUs (AMD EPYC).", "Our DFT code, r²SCAN single point, 2 runs (8 atoms): 15 s (48 k-points) and 31 s (180 k-points) on 4 vCPUs (AMD EPYC).", "Our DFT code, r²SCAN single point with band energies (8 atoms, 5×5×5 k-mesh, bands at 171 k-points): 18 s on 16 vCPUs (AMD EPYC).", "Our DFT code, r²SCAN single point with band energies, 2 runs (8 atoms): 15 s (80 k-points, bands at 4 k-points) and 20 s (5×5×5 k-mesh, bands at 5 k-points) on 4 vCPUs (AMD EPYC).", "Our DFT code, HSE06 single point with band energies (8 atoms, 75 k-points, bands at 1 k-point): 1.8 min on 16 vCPUs (AMD EPYC).", "Our DFT code, HSE06 single point (8 atoms, 75 k-points): 94 s on 16 vCPUs (AMD EPYC).", "Our DFT code, r²SCAN DFPT Γ-point phonons, permittivity and Born charges with their ground state (8 atoms, 5×5×5 k-mesh, 294-point k-mesh for the density and further k-points of its own for the field's response): 3.2 min on 16 vCPUs (AMD EPYC).", "pydefect, finite-size charge corrections, 10 runs: 2 to 3 s each on 4 vCPUs (AMD EPYC), summing to 23 s.", "Its runs, timed or not, include those on the perfect crystal, and the semilocal search for the defect's structures."]}}